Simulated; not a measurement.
{"formula": "CoSi", "space_group": "P2_13", "property": "Seebeck coefficient against doping and temperature", "of": {"carriers": "electrons"}, "method": {"name": "Boltzmann equation at a constant relaxation time, on r²SCAN's bands with spin–orbit coupling", "program": "The DFT code and BoltzTraP2 26.3.1", "known_error": "In our tests on six undoped semimetals at 300 K, it had the wrong sign in four, and missed the measured coefficients by 9 to 177 μV/K. Our only test on a doped crystal whose bands overlap by over 0.1 eV in r²SCAN was Cu₃SbSe₄, which is really a semiconductor, and there it missed measured coefficients by up to 340 μV/K."}, "notes": ["BoltzTraP2 interpolated the bands from 334 k-points that symmetry leaves distinct, and misses further points near the edges by about 2 meV.", "Each mass is that of one parabolic band with as many electrons and the same conductivity or Seebeck coefficient. Those are of the electrons alone, and count the undoped crystal's own among them.", "While one sign of carrier conducts, the coefficient depends on how the relaxation time changes with energy, and not on its length. The second set of values has scattering in proportion to the density of states, which in doped crystals missed measurements by more, nearly always falling short, and sometimes had the wrong sign. Among undoped semimetals it had the measured sign in CoSi, NbP, NbAs and TaAs, but on r²SCAN's bands not in Fe₂VAl.", "Doping only moves the Fermi level in the static crystal's bands, which is crude at 10²¹ per cm³. Phonon drag and polarons are left out, and whether the crystal can be so doped or so heated isn't calculated."], "caution": "Some of these results are doubtful; see the notes after them.", "values": {"net_doping_per_cm3": [1e+18, 1e+19, 1e+20, 1e+21], "seebeck_coefficient_microvolt_per_K": {"300 K": [10, 9, -1, -44], "600 K": [-7, -8, -16, -67], "900 K": [-33, -33, -38, -73]}, "seebeck_coefficient_with_scattering_by_density_of_states_microvolt_per_K": {"300 K": [-84, -83, -77, -13], "600 K": [-69, -69, -66, -35], "900 K": [-66, -66, -65, -48]}, "conductivity_over_relaxation_time_1e18_per_ohm_m_s": {"300 K": [15, 15, 15, 30], "600 K": [23, 23, 24, 33], "900 K": [34, 34, 35, 41]}, "undoped_seebeck_coefficient_microvolt_per_K": {"300 K": 10, "600 K": -7, "900 K": -33}, "undoped_seebeck_coefficient_with_scattering_by_density_of_states_microvolt_per_K": {"300 K": -84, "600 K": -69, "900 K": -66}, "undoped_conductivity_over_relaxation_time_1e18_per_ohm_m_s": {"300 K": 15, "600 K": 23, "900 K": 34}, "undoped_carriers_of_each_sign_per_cm3": {"300 K": 3.2e+20, "600 K": 5.6e+20, "900 K": 9.2e+20}, "fermi_level_above_the_conduction_band_bottom_eV": {"300 K": [0.2, 0.2, 0.21, 0.33], "600 K": [0.24, 0.24, 0.25, 0.33], "900 K": [0.28, 0.28, 0.28, 0.34]}, "conductivity_mass_in_electron_masses": {"300 K": [0.79, 0.79, 0.8, 0.96], "600 K": [0.9, 0.9, 0.91, 1.0], "900 K": [1.0, 1.0, 1.0, 1.1]}, "seebeck_mass_in_electron_masses": {"300 K": [1.1, 1.1, 1.1, 1.5], "600 K": [1.3, 1.3, 1.4, 1.6], "900 K": [1.6, 1.6, 1.6, 1.8]}, "highest_power_factor_over_relaxation_time_1e10_W_per_m_K2_s": {"300 K": 5.8, "600 K": 15, "900 K": 22}, "doping_at_that_power_factor_per_cm3": {"300 K": 1e+21, "600 K": 1e+21, "900 K": 1e+21}, "seebeck_coefficient_at_that_power_factor_microvolt_per_K": {"300 K": -44, "600 K": -67, "900 K": -73}, "overlap_of_these_bands_eV": 0.22}, "structure": {"cell": {"a": 4.383}, "sites": [["Co", "4a", 0.1043, 0.1043, 0.1043], ["Si", "4a", 0.4065, 0.4065, 0.4065]], "relaxed_in": "r²SCAN", "starting_structure": "a measured one from the Crystallography Open Database"}, "ground_state": {"method": "r²SCAN", "program": "dft", "energy_above_hull_meV_per_atom": 0, "magnetic_order": "none"}, "notes_on_the_results": {"notes": ["The undoped crystal's own electrons and holes change the coefficient by 10 μV/K or more up to 10²⁰ per cm³ at 300 K, up to 10²¹ at 600 K and up to 10²¹ at 900 K, and the second set's often at heavier doping and lower temperature too. Those values, of which some even have their sign reversed, hang on the overlap, and on giving electrons and holes the same relaxation time. HSE06 gives these bands no gap.", "The bands have an overlap of 0.22 eV, against an overlap of 0.21 eV without spin–orbit coupling. A narrow gap or an overlap can change much with the method, and these results with it.", "Within 0.3 eV of their bottom, the conduction bands have minima at R (one valley, shared by 2 bands) and at Γ (one valley, 0.22 eV higher). Valleys with a barrier of under 15 meV between them count as one.", "If the real crystal has a gap, even HSE06 may leave it too narrow or closed, since the structure was relaxed without one, which can move the bonds that set it.", "The undoped values hang on the overlap, and the coefficient above all on the assumption that electrons and holes have the same relaxation time. At 300 K the two sets disagree even in its sign, so the bands alone don't settle it.", "The highest power factor is sought among the dopings of 10¹⁷ to 10²¹ per cm³ that give the coefficient the carriers' own sign, and leave the Fermi level within 0.5 eV of the overlap. At 300, 600 and 900 K it is still rising at one of those limits. At 300, 600 and 900 K its coefficient is under 100 μV/K in size, so the carriers' own conduction of heat would leave a poor thermoelectric.", "The remaining notes are on the crystal's structure and ground state.", "Learned potentials relaxed some other structures of this formula and put them higher, and DFT didn't calculate them, so one may still be lower."]}, "run_times": {"this_property": ["r²SCAN+SOC single point with band energies, 4 runs (8 atoms, 686 k-points): from 23 s (bands at 4 k-points) to 50 s (bands at 176 k-points) on 16 vCPUs (Intel Xeon), summing to 2.4 min.", "BoltzTraP2, band interpolation and Boltzmann transport (8 atoms, 18 bands, 334 irreducible k-points): 36 s on 4 vCPUs (AMD EPYC).", "BoltzTraP2, band interpolation and search for valleys (8 atoms, 18 bands, 334 irreducible k-points): 26 s on 4 vCPUs (AMD EPYC).", "Together these used 42 vCPU-minutes."]}}